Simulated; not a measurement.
{"formula": "Co6NiPt5", "space_group": "Immm", "property": "magnetocrystalline anisotropy and orbital moments", "method": {"name": "r²SCAN with spin–orbit coupling, in the projected form, by second variation, summed by tetrahedra, without the spins' canting", "program": "dft", "known_error": "On 20 ferromagnetic metals in our tests, given their measured structures and orders, it had the measured easy direction for 16 and the anisotropy constant within a factor of two for 10, but another order can reverse its sign. r²SCAN has no unique form for spins that can tilt. On 60 random magnets with small cells, in the DFT code but with smearing, older PAW data and coarser k-meshes, the spin–orbit part in its multicollinear form, which we trust less, differed from the projected form's by a median of 21%, and had the other sign for 6."}, "notes": ["The anisotropy field is 2K/M, the magnetic hardness is √(K/μ₀M²), and the bound on the energy product is for a coercivity as large as that field.", "With so heavy an element, second variation can be a third off a self-consistent result.", "The anisotropy is for 0 K, and includes the dipolar energy. We haven't tested the orbital moments against measurements.", "An element's sites are numbered as they come in the structure.", "The remaining notes are on the crystal's structure and ground state.", "r²SCAN puts the magnetic metals Cr, Fe and Co too low in energy beside many of their compounds, so one that has been made can seem unstable, most of all where that element is among its competing phases.", "r²SCAN can give a metal moments that are too large, or that the real one lacks, and can choose the wrong order."], "values": {"anisotropy_constant_MJ_per_m3": 2.61, "anisotropy_energy_meV_per_magnetic_atom": 0.36, "easy_axis": "b", "hard_axis": "c", "direction_is_clear_of_the_k_point_error": true, "anisotropy_field_T": 5.9, "magnetic_hardness_parameter": 1.62, "bound_on_the_energy_product_kJ_per_m3": 247, "spin_magnetisation_T": 1.11, "orbital_moments_μB": {"spins along b": {"Co1": 0.106, "Co2": 0.098, "Ni": 0.017, "Pt1": 0.073, "Pt2": 0.091, "Pt3": 0.077}, "spins along a": {"Co1": 0.073, "Co2": 0.081, "Ni": 0.037, "Pt1": 0.083, "Pt2": 0.094, "Pt3": 0.076}}}, "structure": {"cell": {"a": 3.714, "b": 7.465, "c": 11.208}, "sites": [["Co", "4g", 0, 0.247, 0], ["Co", "8l", 0, 0.2522, 0.3371], ["Ni", "2b", 0, 0.5, 0.5], ["Pt", "2c", 0.5, 0.5, 0], ["Pt", "4i", 0, 0, 0.1582], ["Pt", "4j", 0.5, 0, 0.3304]], "relaxed_in": "r²SCAN", "starting_structure": "a calculated one from the Alexandria database"}, "ground_state": {"method": "r²SCAN", "program": "dft", "energy_above_hull_meV_per_atom": 19, "magnetic_order": "ferromagnetic"}, "notes_on_the_results": {"notes": ["Spin–orbit coupling is added to the collinear state by second variation. In r²SCAN the spin moments within atomic spheres are Co1 2.17, Co2 2.17, Ni 0.85, Pt1 0.38, Pt2 0.39, Pt3 0.37 μB. The magnetic atoms are taken to be those of Co1, Co2 and Ni.", "The easiest direction is b. Spins along a cost 0.362 meV per magnetic atom more, and along c, the hardest, 0.478. The barrier between the first two is K = 2.61 MJ/m³, to within about 0.10 from the k-points and how they are summed.", "In meV per magnetic atom, the energy along a less that along b is made of +0.391 from spin–orbit coupling in second variation with smearing, −0.014 from removing the smearing and −0.015 from the dipolar fields between the atoms (without a sample's shape). Half the change in each element's spin–orbit energy is Co −0.046, Ni −0.026, Pt +0.448. That splits what two elements cause together equally between them, and would add up to the first part if second order were exact.", "Orbital moments are means over a site's atoms, projected on orthogonalised (Löwdin) atomic orbitals, in second variation, and positive where parallel to the atom's spin.", "The dipolar part is summed over the spin density of the run without spin–orbit coupling. It leaves out each atom's field on itself, taking an atom to be all the points that lie nearest to it.", "In its projected form, r²SCAN sees the spin density only along the direction that is being tested, so a tilt of the spins away from that direction has no exchange field. Symmetry lets the spins cant when they lie along some of these directions. The projected form leaves out the energy of that canting, which can exceed the whole anisotropy, and reverse its sign.", "The finest k-mesh has 10,125 points. The directions' energies are summed on it by tetrahedra, which have no smearing but converge more slowly with the k-mesh. The density, the spin and orbital moments and the elements' shares have a Gaussian smearing of 0.1 eV. The PAW data and the cutoff, of 627 eV, are the defaults of the DFT code."]}, "run_times": {"this_property": ["r²SCAN single point (12 atoms, 375 k-points, spin-polarised): 75 s on 8 vCPUs (Intel Xeon).", "NumPy and SciPy, dipolar sum over the spin density: 19 s on 8 vCPUs (Intel Xeon).", "r²SCAN single point with force-theorem magnetic anisotropy, continued from the converged state, 2 runs (12 atoms, 375 k-points, spin-polarised): 6.4 min (3,000-point k-mesh for the non-self-consistent bands) and 20 min (10,125-point k-mesh for the non-self-consistent bands) on 8 vCPUs (Intel Xeon).", "Together these used 3.8 vCPU-hours."]}}